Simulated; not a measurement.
{"formula": "W3MoSe8", "space_group": "P-6m2", "property": "relaxed structure and formation energy", "method": {"name": "r²SCAN+rVV10", "program": "our DFT code", "known_error": "On layered crystals in our tests, it missed measured formation enthalpies by 0.08 eV per atom and volumes by 1.9% on average. Its competing phases and elements may have used any of our builds. Put on one zero, their energies agreed within 0.13 meV per atom in nine of ten, but about one magnetic run in fifty ended in another state."}, "notes": ["A learned potential took the relaxation's first steps, and DFT finished it. No distortion of lower symmetry was looked for, except any that an order of spins or orbitals brings, so the crystal may be unstable against one.", "The values with spin–orbit coupling rest on a further run, with no atom moved. All the others leave it out. In our tests on six compounds, our DFT code and VASP differed by 0.01 eV per atom on average in the coupling's effect on the formation energy.", "The hull is built from a list of measured and predicted phases of these elements, in the same method. Most of those were relaxed by a learned potential and then loosely by DFT, which in a few left the potential's cell as it was.", "In our tests the cohesive energies of 22 transition metals missed by 0.4 eV per atom on average, and a compound carries its elements' errors in proportion.", "A label such as W1 counts that element's sites, in the structure's order.", "The formation energy is relative to bcc W, bcc Mo and trigonal Se."], "caution": "Some of these results are doubtful; see the notes after them.", "values": {"formation_energy_eV_per_atom": -0.649, "energy_above_hull_meV_per_atom": 1, "cohesive_energy_eV_per_atom": 5.05, "band_gap_eV": 1.04, "gap_is_direct": false, "least_direct_gap_eV": 1.32, "density_g_per_cm3": 8.57, "volume_Å3_per_atom": 20.66, "magnetic_order": "none", "formation_energy_with_spin_orbit_eV_per_atom": -0.63, "band_gap_with_spin_orbit_eV": 0.97, "least_direct_gap_with_spin_orbit_eV": 1.12, "dimensions_of_bonding": 2, "is_polar": false, "nearest_neighbours_Å": {"Mo–Se": 2.53, "W–Se": 2.53}, "neighbours": {"W1 and W2": "6 Se at 2.53 Å and 6 W at 3.30 Å [WSe₆ trigonal prism]", "Mo": "6 Se at 2.53 Å and 6 Mo at 3.30 Å [MoSe₆ trigonal prism]", "Se1, Se2 and Se3": "3 W at 2.53 Å", "Se4": "3 Mo at 2.53 Å"}, "lowest_mixture_of_other_formulas": [{"formula": "W2MoSe6", "space_group": "Cmcm", "share_of_atoms": 0.75, "formation_energy_eV_per_atom": -0.663, "structure_is_from": "our own calculations"}, {"formula": "WSe2", "space_group": "P6_3/mmc", "share_of_atoms": 0.25, "formation_energy_eV_per_atom": -0.614, "structure_is_from": "the Materials Project"}], "energy_above_that_mixture_meV_per_atom": 1}, "structure": {"cell": {"a": 3.301, "c": 26.27}, "sites": [["W", "1a", 0, 0, 0], ["W", "2h", "1/3", "2/3", 0.2502], ["Mo", "1b", 0, 0, 0.5], ["Se", "2g", 0, 0, 0.1868], ["Se", "2g", 0, 0, 0.3136], ["Se", "2h", "1/3", "2/3", 0.0634], ["Se", "2h", "1/3", "2/3", 0.4369]], "relaxed_in": "r²SCAN+rVV10", "before_relaxation": {"source": "a calculated one from the Alexandria database", "space_group": "P3m1", "cell": {"a": 3.323, "c": 28.55}, "sites": [["W", "1a", 0, 0, 0], ["W", "1a", 0, 0, 0.5], ["W", "1b", "1/3", "2/3", 0.2487], ["Mo", "1b", "1/3", "2/3", 0.7479], ["Se", "1a", 0, 0, 0.1898], ["Se", "1a", 0, 0, 0.3076], ["Se", "1a", 0, 0, 0.6893], ["Se", "1a", 0, 0, 0.8065], ["Se", "1b", "1/3", "2/3", 0.0589], ["Se", "1b", "1/3", "2/3", 0.441], ["Se", "1b", "1/3", "2/3", 0.5589], ["Se", "1b", "1/3", "2/3", 0.9411]]}}, "notes_on_the_results": {"notes": ["The crystal's relaxation began in space group P3m1 with 12 atoms in the primitive cell, and ended within 0.03 Å of the higher symmetry of space group P-6m2.", "Through its 6 Se, each W shares edges with 6 W. Through its 6 Se, Mo shares edges with 6 Mo.", "The strongest bonds, judged by their lengths, form layers, and the shortest contact between those is Se–Se at 3.76 Å.", "No other structure of this formula was found to lie lower.", "No moments survive from a start with parallel spins.", "The band gap is indirect, from Γ to a point near k = (0.18, 0.18, 0). The least direct gap lies at K. Here k is in the reciprocal axes of the conventional cell.", "At its size, the gap in r²SCAN+rVV10 is typically 20 to 40% too narrow, by our tests, and can be under half the real one."]}, "run_times": {"relaxation_and_ground_state": ["The learned potential PET-MAD, first guess at the structure, which DFT may not use (12 atoms): 14 s on 4 vCPUs (AMD EPYC).", "Our DFT code, r²SCAN+rVV10 single point, 2 runs (12 atoms): 8 s (36 k-points) and 23 s (49 k-points, spin-polarised) on 4 vCPUs (AMD EPYC).", "Our DFT code, r²SCAN+rVV10 relaxation, 2 runs (12 atoms, 49 k-points): 11 s (2 steps) and 18 s (7 steps) on 4 vCPUs (AMD EPYC).", "Our DFT code, r²SCAN+rVV10 relaxation (12 atoms, 242 k-points, 2 steps): 9 s on 16 vCPUs (AMD EPYC).", "Our DFT code, r²SCAN+rVV10 single point with band energies, 2 runs (12 atoms, 49 k-points): 17 s (bands at 18 k-points) and 29 s (bands at 47 k-points) on 4 vCPUs (AMD EPYC).", "Our DFT code, r²SCAN+rVV10+SOC single point with band energies (12 atoms, 36 k-points, bands at 9 k-points): 13 s on 16 vCPUs (AMD EPYC).", "Together these used 14 vCPU-minutes."]}}